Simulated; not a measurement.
{"formula": "TlBiCl4", "space_group": "C2/c", "property": "orbital make-up of the electronic states", "method": {"name": "r²SCAN+rVV10, with Löwdin's projections of the states", "program": "our DFT code", "known_error": "In our tests on 61 crystals, our DFT code and VASP agreed within 0.05 eV on a centre and 1 point on a share nine times in ten, but another choice of orbitals often changes a share by 10 to 60% of itself, and typically moves a centre by 0.1 eV, or by 0.3 for an early metal's d and 0.7 for a metal's p."}, "notes": ["Our DFT code projects the states on free atoms' orbitals, made orthogonal by Löwdin's method, and our own script averages over energy, so counts and shares are approximate.", "A shell's centre is the mean energy of the middle 80% of its filled states, over all its element's atoms, and its marks are the means around their 10% and 90% points. Its count includes its share of the bonds, so a formally empty shell has one too.", "Energies are from the valence-band top, and states are counted down to −17 eV. A shell may have gaps between its marks, so its centre is a mean and needn't be a level. Weight in a distant band can pull a mark far out, and the centre too.", "The shares of the highest filled and the lowest empty state are means over any states that are degenerate with them. Those within 0.3 eV can differ, since a flatter band nearby can outweigh that state.", "The rest of the states lies in shells that aren't named, such as most elements' outer s, or in no orbital, as between the atoms.", "These states are calculated without spin–orbit coupling, which would split Bi 6p and Tl 6p.", "The remaining notes are on the crystal's structure and ground state.", "Without spin–orbit coupling, the gap in r²SCAN+rVV10 of a compound of Pb, Bi or Po can be far wider than the real one, as it is in PbTe and Bi₂Te₃.", "With spin–orbit coupling a gap in r²SCAN+rVV10 is usually too narrow, so it needn't be nearer the real one than the gap without."], "caution": "The crystal's structure or ground state is in some doubt; see the notes after the results.", "values": {"filled_shells": {"Tl 6s": {"electrons_per_atom": 2.0, "centre_eV": -3.0, "lower_mark_eV": -4.3, "upper_mark_eV": -0.5}, "Tl 6p": {"electrons_per_atom": 0.7, "centre_eV": null, "lower_mark_eV": null, "upper_mark_eV": -1.4}, "Bi 6s": {"electrons_per_atom": 2.0, "centre_eV": -9.01, "lower_mark_eV": -13.1, "upper_mark_eV": -1.6}, "Bi 6p": {"electrons_per_atom": 1.8, "centre_eV": null, "lower_mark_eV": null, "upper_mark_eV": -2.7}, "Cl 3p": {"electrons_per_atom": 5.4, "centre_eV": -1.84, "lower_mark_eV": -3.6, "upper_mark_eV": -0.7}}, "shares_within_0.3_eV_of_the_valence_band_top_percent": {"Cl 3p": 78, "Bi 6s": 11, "Tl 6s": 9, "Tl 6p": 1, "the rest": 1}, "shares_within_0.3_eV_of_the_conduction_band_bottom_percent": {"Bi 6p": 54, "Tl 6p": 19, "Cl 3p": 17, "the rest": 9}, "shares_of_the_highest_filled_state_percent": {"Cl 3p": 76, "Tl 6s": 13, "Bi 6s": 11}, "shares_of_the_lowest_empty_state_percent": {"Bi 6p": 54, "Tl 6p": 21, "Cl 3p": 16, "the rest": 9}}, "structure": {"cell": {"a": 7.14, "b": 18.545, "c": 6.088, "beta": 104.69}, "sites": [["Tl", "4e", 0, 0.1849, 0.25], ["Bi", "4e", 0, 0.4268, 0.25], ["Cl", "8f", 0.2249, 0.451, 0.6758], ["Cl", "8f", 0.2413, 0.3276, 0.1872]], "relaxed_in": "r²SCAN+rVV10", "starting_structure": "a calculated one from the Open Quantum Materials Database"}, "ground_state": {"method": "r²SCAN+rVV10", "program": "our DFT code", "energy_above_hull_meV_per_atom": 64, "magnetic_order": "none"}, "notes_on_the_results": {"notes": ["Part of Tl 6p lies far down, among the s bands, which pull its lower mark down to −14.5 eV, and can pull its centre too, which comes out at −4.83 eV, so neither is given as a value.", "Part of Bi 6p lies far down, among the s bands, which pull its lower mark down to −14.3 eV, and can pull its centre too, which comes out at −4.68 eV, so neither is given as a value.", "The remaining notes are on the crystal's structure and ground state.", "The crystal's relaxation moved far from the starting structure."]}, "run_times": {"this_property": ["Our DFT code, r²SCAN+rVV10 single point with density of states (12 atoms, 80 k-points, 810-point k-mesh for the density of states): 54 s on 16 vCPUs (Intel Xeon)."]}}